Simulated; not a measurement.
{"formula": "V2RhC", "space_group": "R-3m", "property": "relaxed structure and formation energy", "method": {"name": "r²SCAN", "program": "dft", "known_error": "On alloys and other crystals with few anions or none in our tests, it missed measured formation enthalpies by 0.05 eV per atom and volumes by 1.5% on average. Its competing phases and elements may have used any of our builds. Put on one zero, their energies agreed within 0.13 meV per atom in nine of ten, but about one magnetic run in fifty ended in another state."}, "notes": ["A learned potential took the relaxation's first steps, and DFT finished it. No distortion of lower symmetry was looked for, except any that an order of spins or orbitals brings, so the crystal may be unstable against one.", "The hull is built from a list of measured and predicted phases of these elements, in the same method. Most of those were relaxed by a learned potential and then loosely by DFT, which in a few left the potential's cell as it was.", "In our tests the cohesive energies of 22 transition metals missed by 0.4 eV per atom on average, and a compound carries its elements' errors in proportion.", "The states at the Fermi level are averaged over about 0.1 eV.", "The formation energy is relative to bcc V, fcc Rh and graphite.", "Our list of phases has no other structure of this formula, so none was compared."], "structure": {"cell": {"a": 2.848, "c": 19.445}, "sites": [["V", "6c", 0, 0, 0.2248], ["Rh", "3a", 0, 0, 0], ["C", "3b", 0, 0, 0.5]], "relaxed_in": "r²SCAN", "before_relaxation": {"source": "a calculated one from the Alexandria database", "space_group": "R-3m", "cell": {"a": 2.869, "c": 19.626}, "sites": [["V", "6c", 0, 0, 0.2244], ["Rh", "3a", 0, 0, 0], ["C", "3b", 0, 0, 0.5]]}}, "values": {"formation_energy_eV_per_atom": -0.536, "energy_above_hull_meV_per_atom": 25, "cohesive_energy_eV_per_atom": 6.14, "band_gap_eV": 0.0, "states_at_fermi_level_per_eV_per_atom": 0.83, "unenhanced_sommerfeld_coefficient_mJ_per_K2_per_mol_of_atoms": 1.96, "density_g_per_cm3": 7.9, "volume_Å3_per_atom": 11.39, "magnetic_order": "none", "dimensions_of_bonding": 3, "is_polar": false, "nearest_neighbours_Å": {"V–C": 2.0, "V–Rh": 2.68}, "neighbours": {"V": "3 C at 2.00 Å, 3 Rh at 2.68 Å and 9 V (3 at 2.80 and 6 at 2.85 Å)", "Rh": "6 V at 2.68 Å and 6 Rh at 2.85 Å [cuboctahedron]", "C": "6 V at 2.00 Å [CV₆ octahedron]"}, "lowest_mixture_of_other_formulas": [{"formula": "V6C5", "space_group": "P3_112", "share_of_atoms": 0.55, "formation_energy_eV_per_atom": -0.662, "structure_is_from": "the Materials Project"}, {"formula": "VRh", "space_group": "Cmmm", "share_of_atoms": 0.35, "formation_energy_eV_per_atom": -0.442, "structure_is_from": "the Materials Project"}, {"formula": "VRh3", "space_group": "P6_3/mmc", "share_of_atoms": 0.1, "formation_energy_eV_per_atom": -0.424, "structure_is_from": "the Materials Project"}], "energy_above_that_mixture_meV_per_atom": 25}, "notes_on_the_results": {"notes": ["Through its 3 C, V shares edges with 3 V, and corners with 9 V (V–C–V 91 to 180°). That count leaves out Rh.", "The VRh₃ in the mixture lies 9 meV per atom below a measured form, which is in space group Pm-3m (COD 1523066).", "The relaxed crystal is itself among the listed phases, one from Alexandria.", "No lower state came from starting with parallel or opposed spins."]}, "run_times": {"relaxation_and_ground_state": ["The learned potential PET-OMat, first guess at the structure, which DFT may not use (4 atoms): 13 s on 4 vCPUs (AMD EPYC).", "r²SCAN single point, 13 runs: from 7 s (4 atoms, 256 k-points, spin-polarised) to 36 s (8 atoms, 392 k-points, spin-polarised, light settings) on 4 vCPUs (Intel Xeon), summing to 4.0 min.", "r²SCAN relaxation (4 atoms, 1,024 k-points, 6 steps): 12 s on 4 vCPUs (Intel Xeon).", "r²SCAN relaxation (4 atoms, 6,125 k-points, 6 steps): 17 s on 16 vCPUs (Intel Xeon).", "r²SCAN single point with band energies (4 atoms, 968 k-points, bands at 525 k-points): 21 s on 4 vCPUs (Intel Xeon).", "Together these used 23 vCPU-minutes."]}}